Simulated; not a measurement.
{"fragment": "H", "formula": "H", "covered_by": "P*, 8 in the cell, or 7.9 a nm²", "face": "RhAl(110)", "about": "Part of a network of reactions for the thermal atomic layer deposition of RhAl on itself. The slab was cut from the crystal at rev-vdW-DF2's lattice (a = 2.990 Å), and is 6.4 Å thick, with its lowest 50% of atoms held and Al and Rh outermost. In rev-vdW-DF2 it had the lowest surface energy of 8 endings of 5 low-index faces that aren't polar, each in its smallest cell, at chemical potentials midway between those of the film's equilibria with its two neighbouring solids. In rev-vdW-DF2's tests of this slab with Cl, CO and an adatom, a finer k-mesh than the energies' moved an energy of adsorption by up to 0.04 eV (2.3%), a wider cell (where the site was the same) by 0.009 eV (0.5%), and more held layers by 0.06 eV (3.7%), where the percentages are of those energies' mean size.", "method": "Plane-wave PAW DFT in our DFT code. rev-vdW-DF2 made the structures and vibrations, from starts that learned potentials proposed, and r²SCAN+rVV10, optB88-vdW and RPBE are single points on those structures. optB88-vdW is close kin to rev-vdW-DF2, so their agreement shows little. RPBE has no dispersion, so it binds large fragments too weakly, to the slab and to each other. A star marks what is adsorbed. Energies are electronic, with no zero-point energy unless they say so. PET-MAD ran with D3 dispersion. The slab is Al32Rh32, with its lowest 32 atoms held, in a cell of 1.01 nm² by 22.5 Å, with a dipole correction. Its k-mesh is 2×2 shifted for structures and 3×3 for energies, which are extrapolated from a Gaussian smearing of 0.2 eV. Each energy had a search for lower electronic states. rev-vdW-DF2's also tested for a magnet, and the other methods have spin only where it found one. In a bond or a structure the slab's atoms are marked (s) and the layer's (l), and z is from the slab's highest atom under the layer alone. Atoms count as bonded within 1.22 times the sum of their covalent radii plus 0.1 Å, and hollows of different stacking aren't told apart. Wavenumbers are with the slab held still, so by the reduced mass the stretch of a bond to one of its atoms is too low, by up to about half where that atom is much the lighter. The layer is held still too, so the stretch of a heavy atom's bond to one of its light atoms can be several times too low. The layer serves as the surface. Its atoms stay near their places in the lowest arrangement found in which all touch the slab, and none of the slab's moves by over about 1.8 Å. Each energy is taken against that layer alone. Whatever the equation names is added to the whole layer. Whether such a layer would form, or last at a process's temperature, isn't tested here.", "the_layer_alone_in_rev-vdW-DF2": {"copies_by_their_bonds": {"P to 2 Al and 1 Rh": 4, "P to 1 Al and 1 Rh": 4}, "contacts_of_bonding_length_between_copies": {"P–P": 8}}, "known_errors": ["Against 9 binding energies of H, O and small molecules on Ru, Rh and Ir, derived from measurements, the mean absolute error was 0.33 eV (29% of the mean size) in rev-vdW-DF2, 0.49 (43%) in r²SCAN+rVV10, 0.33 (29%) in optB88-vdW and 0.29 (25%) in RPBE. In rev-vdW-DF2, all of them were too strong. RPBE's error is mostly that of NH₃ and two alkanes, which it binds too weakly or not at all. In rev-vdW-DF2, 7 differences between them of over 0.2 eV (0.61 on average) were 25% off, and 100% had the right sign. So rev-vdW-DF2 missed our pass mark (0.2 eV and 25%, with differences under 50% off and 85% right in sign). Trends between faces are barely tested. No measured case had a halogen, a precursor or a large ligand, or was on Mo or a compound.", "That check is of clean faces. Among spectators only two values were checked, water's binding among O on Ru and CO's barrier to burning among O on Rh (with 0.44 of a layer, against the measured 0.5), and the mean absolute error was 0.18 eV (20% of the mean size) in rev-vdW-DF2, 0.33 (37%) in r²SCAN+rVV10, 0.18 (21%) in optB88-vdW and 0.27 (30%) in RPBE. These are too few for a pass.", "A lower arrangement may exist. A fragment that is no step's reactant has seldom had such a start.", "Of 161 random states and tops on covered faces, a search twice as long from another seed found one lower by over 0.1 eV for 29 (18%), by 1.12 eV at most, and only a higher one for 25. It found one for 1 of the 2 that had none.", "In 14 random cases with no spin in the narrower cells, VASP's r²SCAN+rVV10 gave the saddles' heights over their two ends within 0.008 eV of this program's on average (1.0% of their mean size), and 0.04 eV at worst."], "search": "The learned potential PET-MAD relaxed 32 starts. Another learned potential relaxed the lowest again, with more starts. DFT relaxed 2 of the proposed structures.", "reaction": "0.5 H2(g) → H*", "its_energy_eV": {"covered": {"rev-vdW-DF2": 0.02, "r²SCAN+rVV10": -0.08, "optB88-vdW": 0.03, "RPBE": 0.08, "range": "0.16 eV, of values near zero (0.11 eV without RPBE)", "signs": "differ, but only by RPBE's"}, "clean": {"rev-vdW-DF2": -0.49, "r²SCAN+rVV10": -0.6, "optB88-vdW": -0.43, "RPBE": -0.37}}, "rise_from_the_clean_face_eV": {"rev-vdW-DF2": 0.51, "r²SCAN+rVV10": 0.53, "optB88-vdW": 0.46, "RPBE": 0.45, "range": "0.08 eV, 16% of their mean size (0.07 eV without RPBE)", "signs": "agree"}, "in_rev-vdW-DF2": {"bonded": "H to 1 P", "bonded_on_the_clean_face": "H to 1 Al and 2 Rh", "bonds_to_the_slab_Å": {"H1–P(l)": [1.43]}, "bader_charge_e": -0.4, "work_function_eV": {"the_layer_alone": 5.03, "with_it": 4.82}, "wavenumbers_cm-1": "605 639 2201", "structure_Å": "H1 0.00 0.00 3.20; P(l) 0.69 0.06 1.94"}, "notes_on_the_results": {"doubts": ["H* moves an atom of the slab or the layer by 1.1 Å, so it doesn't simply lie on the face as that was cut."]}, "run_times": ["a search for a fragment's layers with the learned potential PET-MAD (82 atoms): 1,605 s on 16 vCPUs (AMD EPYC).", "anneals by molecular dynamics, and relaxations with a learned potential, and not DFT (72 atoms): 125 s on one shared H100.", "relaxations with a learned potential, and not DFT, 2 runs (72 to 73 atoms): 2 to 4 s each on one shared H100.", "rev-vdW-DF2 relaxation of a slab in our DFT code, 7 runs (72 to 73 atoms): 25 to 104 s each on 16 vCPUs (AMD EPYC, Intel Xeon).", "rev-vdW-DF2 single point on a slab in our DFT code, with a search for lower electronic states, 5 runs (72 to 73 atoms): 21 to 334 s each on 16 vCPUs (AMD EPYC, Intel Xeon).", "a search for a fragment's poses with the learned potential PET-MAD (73 atoms): 80 s on 16 vCPUs (Intel Xeon).", "r²SCAN+rVV10 single point on a slab in our DFT code, with a search for lower electronic states, 3 runs (72 to 73 atoms): 99 to 107 s each on 16 vCPUs (AMD EPYC).", "optB88-vdW single point on a slab in our DFT code, with a search for lower electronic states, 3 runs (72 to 73 atoms): 27 to 68 s each on 16 vCPUs (AMD EPYC, Intel Xeon).", "RPBE single point on a slab in our DFT code, with a search for lower electronic states, 3 runs (72 to 73 atoms): 24 to 40 s each on 16 vCPUs (AMD EPYC, Intel Xeon).", "rev-vdW-DF2 force constants of an adsorbate by finite differences in our DFT code (73 atoms): 49 s on 16 vCPUs (AMD EPYC)."]}